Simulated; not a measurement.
{"formula": "YbIr6Si4", "space_group": "P-6m2", "property": "electric field gradients and quadrupole couplings", "method": {"name": "r²SCAN", "program": "dft", "known_error": "These runs use the DFT code's usual PAW data, as the ground state did."}, "notes": ["The gradients are for atoms at rest. Vzz is the tensor's principal value of largest size. A coupling is the size of eQVzz/h, for the isotope's tabulated quadrupole moment Q (Stone, IAEA, INDC(NDS)-0833, 2021). A site's number counts its element's sites in the structure's order.", "Spin–orbit coupling is left out, which can move the gradients at and beside Yb and Ir. In our tests it moved some heavy elements' by next to nothing, and Bi's in Bi₂Se₃ by over half.", "The gradients are those of the magnetic state, whose order, uneven filling of the orbitals or slight distortion can give a site a gradient or an asymmetry that the structure's symmetry forbids. Where it makes a site's atoms differ, the largest is given. An NQR line leaves out the hyperfine field of that order, which would split it.", "The remaining notes are on the crystal's structure and ground state.", "r²SCAN binds trivalent Yb too weakly, by about 0.6 eV for each Yb atom beyond its usual error, and divalent YbCl₂ by 0.4, in our tests against measurement. It also puts Yb's filled 4f levels too high, which narrows the gap of a compound of divalent Yb or closes it.", "r²SCAN can give a metal moments that are too large, or that the real one lacks, and can choose the wrong order."], "caution": "Some of these results are doubtful; see the notes after them.", "values": {"sites": {"Yb": {"Vzz_1e21_V_per_m2": null}, "Ir1": {"Vzz_1e21_V_per_m2": 15.0, "asymmetry": 0.17, "Vzz_axis": "at right angles to c", "isotope": "191Ir", "quadrupole_coupling_size_MHz": 296, "highest_NQR_line_MHz": 149}, "Ir2": {"Vzz_1e21_V_per_m2": 9.58, "asymmetry": 0.69, "Vzz_axis": "along c", "isotope": "191Ir", "quadrupole_coupling_size_MHz": 189, "highest_NQR_line_MHz": 102}, "Si1": {"Vzz_1e21_V_per_m2": 0.97, "asymmetry": 0.0}, "Si2": {"Vzz_1e21_V_per_m2": 2.86, "asymmetry": 0.95}}}, "structure": {"cell": {"a": 6.997, "c": 3.792}, "sites": [["Yb", "1a", 0, 0, 0], ["Ir", "3j", 0.5332, 0.4668, 0], ["Ir", "3k", 0.1983, 0.8017, 0.5], ["Si", "1c", "1/3", "2/3", 0], ["Si", "3k", 0.8045, 0.1955, 0.5]], "relaxed_in": "r²SCAN", "starting_structure": "a guess, made by putting other elements into another crystal's structure, and relaxing or resizing it with learned potentials"}, "ground_state": {"method": "r²SCAN", "program": "dft", "energy_above_hull_meV_per_atom": 0, "magnetic_order": "antiferromagnetic"}, "notes_on_the_results": {"notes": ["In 10²¹ V/m², Vzz comes out as −6.95 (asymmetry 0.49) at Yb. That isn't given as a value, since the f shell may be partly filled, and this calculation can't be relied on for which of its orbitals are filled.", "The gradient at Ir1 and Ir2 is less sure than the known error says.", "At Si1 and Si2, a coarser mesh of k-points may change the gradient by up to a quarter, or by 0.04 × 10²¹ V/m² where it is small.", "Where the asymmetry is near 1, Vzz's sign and axis say little.", "The remaining notes are on the crystal's structure and ground state.", "Spin–orbit coupling takes the ground state's density of states at the Fermi level from 0.67 to 0.87 per eV per atom. So large a change may come from a sharp peak, and is then unreliable.", "Spin–orbit coupling takes the ground state's largest spin moment from 0.41 to 0.28 μB."]}, "run_times": {"this_property": ["r²SCAN single point with electric field gradients (22 atoms, 616 k-points, spin-polarised): 2.2 min on 16 vCPUs (Intel Xeon).", "r²SCAN single point with electric field gradients on a coarser k-mesh as a check (22 atoms, 270 k-points, spin-polarised): 84 s on 16 vCPUs (Intel Xeon).", "Together these used 58 vCPU-minutes."]}}